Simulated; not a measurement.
{"film": "amorphous InGaZnO₄", "defect": "one added H", "series": "Added H atoms in amorphous InGaZnO₄, from site to site", "method": "Plane-wave PAW DFT in our DFT code, at the one k-point (¼, ¼, ¼) and at the film's own fixed lattice. r²SCAN found the structures, with the middle of a smooth cutoff at 330 eV in the searches and then at 540 eV. HSE06, DD-PBE0 and HISS are single points at those structures, at 510 eV. DD-PBE0 has 1/ε∞ = 0.276 of exact exchange, by the film's calculated ε∞, and HISS is a double range-separated hybrid. An even number of electrons was relaxed without spin, and then tested for a lower magnetic state in r²SCAN, but in the hybrids only at saddles with a narrow gap. \"HSE06, relaxed\" is no single point, but has each structure converged again in HSE06. At each charge DFT relaxed starting structures about the site, and for a full shell that stayed there a learned potential proposed more. The lowest form at the site was taken, which needn't be the lowest in the cell. Where hops were searched, it then settled, step by step, into any lower minimum that it reaches with its electrons kept, either over less than 0.2 eV or, if that minimum is no hop away, by a way no higher than its lowest hop. Values are for the settled form unless they say otherwise. H was searched throughout one sphere, of radius 3.5 Å about an O, so its forms lie at different places. At +1 it's a hydroxyl. At −1 it was searched as H⁻ on metal, and separately as a hydroxyl beside two electrons that metals trap within 4.2 Å of the H, and a level takes the lower of those in each method unless it says otherwise. That second search mostly began by drawing two metals together as the O between them made way. It had no learned potential, hops or settling, so how fast its form arises is unknown, and charge 0 wasn't started from it. A hop moves an O or H by over 1.5 Å to another site, or changes what an H is bonded to. It keeps any trapped electrons at every minimum and saddle on its way, and in r²SCAN has a barrier back of at least 0.15 eV. Its barrier is r²SCAN's highest saddle over the start, with no zero-point energy or correction for images. Where it has several, those within 0.1 eV of that one were tested too, and some lower ones, as where its prefactor is large. Its rate adds the waiting time over any of them that lengthens the wait by a quarter or more in some method. An untested one may still be the slowest. A rate is along that one way, and counts no time in any minimum but the start. A hop's end may fall further. A single hop may be undone, so these aren't the activation energies of diffusion. Climbing-image nudged elastic bands (NEBs) ran towards the likeliest neighbouring minima. A saddle was sought at each hump, and any that converged was relaxed down both sides, until saddles, or NEBs with no hump, joined the two ends, or a few rounds had run. The lowest hops found are given, with each sort of end in turn. Rates are from harmonic transition-state theory with quantum modes and no thermal expansion, times Skodje and Truhlar's tunnelling factor for a parabolic barrier. A prefactor is one saddle's rate divided by exp(−barrier/kT), so it includes the zero-point energy, which the barrier leaves out. Every method's rate has r²SCAN's prefactor, in which any other mode within 15 cm⁻¹ of zero counts as 15. The modes are the whole cell's, at the lower cutoff. Structures and charges are r²SCAN's. In, Ga and Zn count as bonded to O within 2.65, 2.35 and 2.5 Å, and to H within 2.45, 2.2 and 2.25. A bond to O is broken or made if it passes that by 0.15 Å on both sides. Coordinates are in Å from the O, the vacant site, the H or the middle of two H.", "film's_making": "The film is modelled by 8 cubic, periodic and stoichiometric cells of 168 atoms, with no surface and no hydrogen of their own. A learned potential cooled each from a melt, at 10 K/ps from 1,900 to 700 K, at no pressure. r²SCAN relaxed the cells to zero pressure, though a cube keeps a shear stress of about 1 GPa, and aged them: it put a vacancy (neutral, and +2) or a proton at each O, or a hydride beside each metal atom, relaxed, undid that and relaxed again, and kept any form that was over 0.04 eV lower with no O–O or metal–metal bond. A wider search can still find lower ones. A sputtered or ALD film isn't made so, and its structure may differ.", "known_errors": "At 34 sites r²SCAN's search was repeated with twice the effort and another seed. Of their 50 lowest barriers, 37 stayed within 0.05 eV. The rest moved by a median of 24%, and three several-fold, mostly as the defect began in another form. At the full cutoff and with opposite finite differences, 12 hops' r²SCAN prefactors moved by 0.08 of a decade (root mean square; 20%), but the harmonic approximation itself wasn't tested. Converged again in cells eight times as large, in r²SCAN at the lower cutoff, 61 barriers moved by 0.10 eV (root mean square; 12% of their mean), and most where the defect rearranges the film widely. Nine more had saddles whose filled level lay over r²SCAN's conduction edge or within 0.3 eV of it, and at least four of those ionised. Even with their electrons kept at the defect, the nine fell by 25% on average (17% in HSE06 at those structures), and two by over 75%. At the same structures, 31 r²SCAN barriers differed in VASP by 0.05 eV (root mean square; 6%). Against the RPA at the same structures, 36 barriers of defects with H were on average 12% lower in r²SCAN, and 7 to 8% in HSE06 and DD-PBE0, while HISS's scattered by 12%. For 24 of bare vacancies, the root mean square difference was 5% in HSE06 and DD-PBE0, 10% in r²SCAN and 14% in HISS. ", "lab_check": "We found no measurement of single hops in a film, or of H⁻'s, so only H⁺'s long-range diffusion was tested. For H⁺ in crystalline In₂O₃, HSE06's diffusivity at 450 °C was 6 times the measured one, within our bar of 30 times, but its activation energy was 44% (0.21 eV) too high, which misses our bar of 25%. In amorphous InGaZnO₄, HSE06's diffusivity (a geometric mean of eight cells) was off from four measured ones by a factor of 12 (from the logarithms' root mean square), within the bar of 30, being about 12 times too low at 100 °C and 19 times too high at 400. Its activation energy was 54% (0.44 eV) over the slope through those four, which misses the bar of 25%, and the other methods' were 46 to 68% over. The search was widened after the first comparison, in which HSE06 had a factor of 14 and 61%. The four are from one study, by way of a later paper's figure, of films rich in H whose ratio we took to be 1:1:1, and don't lie on one line: deuterium's slope up to 200 °C is 0.89 eV, and H's from 300 °C is 1.29. In crystalline ZnO, where we set no bar as measured slopes disagree, HSE06's diffusivity at 300 °C was about 85 times two measured ones, which traps may lower. Models of films' anneals and transistors' drift that were built on like calculations have missed their tests against measurements.", "cell": {"atoms": "In24 Ga24 Zn24 O96", "side_Å": 12.93, "film's_density_g/cm³": 5.84}, "site": "cell 1, site 97, an O that was chosen at random, apart from its cell's others", "charges": [{"charge": "+1", "start": {"hydrogen_is": "a hydroxyl", "hydrogen": [{"nearest_O_Å": 0.97, "next_O_Å": 2.23, "between_those_O_Å": 2.66, "nearest_O's_metals": "Ga at 2.02 Å (5 O), Zn at 2.02 Å (5 O), Ga at 2.08 Å (5 O)", "Bader_charge_e": 0.61}]}, "search": "16 relaxations at neighbouring places, 28 NEBs and 30 saddles", "hops": [{"hop": "the proton moves to another O", "saddles_on_the_way": 1, "H_moves_Å": [1.58], "film's_change": {"furthest_move": "Ga by 0.25 Å"}, "saddle": {"its_unstable_mode_moves_most": "H", "hydrogen": [{"nearest_O_Å": 1.237, "next_O_Å": 1.25, "between_those_O_Å": 2.39, "nearest_O's_metals": "Ga at 1.94 Å (5 O), Zn at 2.02 Å (5 O), Ga at 2.06 Å (5 O)", "Bader_charge_e": 0.62}], "atoms_within_3.5_Å_of_the_moving_H_xyz": "H 0.00 0.00 0.00; O -0.52 -0.01 -1.12; O 1.03 -0.08 0.69; Ga 1.34 -0.39 -1.52; O 0.17 2.72 -0.99; O -1.67 1.92 1.42; Ga -0.76 1.71 -2.24; In 1.75 1.60 1.74; Zn -1.76 -1.11 -2.28; O 1.57 1.12 -2.52; In 2.46 -1.72 1.04; Ga -0.63 3.21 0.60; O 3.03 -1.03 -0.98; O 1.04 -2.02 -2.45; O 1.01 -3.20 0.21; Ga -3.11 1.54 0.36", "imaginary_wavenumber_cm⁻¹": 1224}, "end": {"hydrogen_is": "a hydroxyl", "hydrogen": [{"nearest_O_Å": 0.968, "next_O_Å": 2.42, "between_those_O_Å": 2.8, "nearest_O's_metals": "In at 2.13 Å (5 O), In at 2.27 Å (5 O)", "Bader_charge_e": 0.6}]}, "end_over_the_start_eV": {"r²SCAN": 0.04, "HSE06": 0.02, "DD-PBE0": 0.02, "HISS": 0.0, "HSE06, relaxed": 0.01}, "barrier_eV": {"r²SCAN": 0.54, "HSE06": 0.53, "DD-PBE0": 0.55, "HISS": 0.6, "HSE06, relaxed": 0.53}, "barrier's_range_across_methods": {"eV": 0.07, "percent_of_their_mean": 14}, "zero-point_change_eV": -0.14, "rates": {"100 °C": {"prefactor_THz": 1200.0, "log10_of_the_rate_per_second": {"r²SCAN": 7.8, "HSE06": 7.9, "DD-PBE0": 7.7, "HISS": 6.9, "HSE06, relaxed": 7.9}, "range_in_decades": 1.0, "H's_rate_over_D's": 7.2}, "250 °C": {"prefactor_THz": 220.0, "log10_of_the_rate_per_second": {"r²SCAN": 9.1, "HSE06": 9.2, "DD-PBE0": 9.1, "HISS": 8.5, "HSE06, relaxed": 9.2}, "range_in_decades": 0.7, "H's_rate_over_D's": 3.6}, "400 °C": {"prefactor_THz": 100.0, "log10_of_the_rate_per_second": {"r²SCAN": 9.9, "HSE06": 10.0, "DD-PBE0": 9.9, "HISS": 9.5, "HSE06, relaxed": 10.0}, "range_in_decades": 0.6, "H's_rate_over_D's": 2.7}}}, {"hop": "the proton moves to another O", "saddles_on_the_way": 2, "H_moves_Å": [1.61], "film's_change": {"furthest_move": "Ga by 1.27 Å", "move_over_0.5_Å": "1 Ga, 1 In and 1 O", "bonds_broken": "1 In–O and 1 Ga–O", "bonds_made": "1 In–O and 2 Ga–O"}, "saddle": {"its_unstable_mode_moves_most": "H", "hydrogen": [{"nearest_O_Å": 1.194, "next_O_Å": 1.27, "between_those_O_Å": 2.44, "nearest_O's_metals": "Ga at 1.86 Å (4 O), Ga at 1.90 Å (5 O)", "Bader_charge_e": 0.62}], "atoms_within_3.5_Å_of_the_moving_H_xyz": "H 0.00 0.00 0.00; O -0.50 0.70 0.82; O 0.33 -0.53 -1.11; Ga -2.21 0.47 0.03; Ga 0.35 2.33 0.52; Ga 0.10 1.03 -2.28; O 2.17 -0.99 0.85; Ga 2.20 -1.11 -1.09; O 1.17 2.17 -1.14; O -1.63 1.59 -1.51; Zn -0.78 -1.82 -2.14; O -2.50 -0.93 -1.47; O -3.03 -0.80 1.08; In 2.64 0.67 1.95; O 2.58 0.23 -2.34", "imaginary_wavenumber_cm⁻¹": 815}, "end": {"hydrogen_is": "a hydroxyl", "hydrogen": [{"nearest_O_Å": 0.983, "next_O_Å": 2.02, "between_those_O_Å": 2.97, "nearest_O's_metals": "Ga at 1.89 Å (4 O), Ga at 2.00 Å (5 O)", "Bader_charge_e": 0.6}]}, "end_over_the_start_eV": {"r²SCAN": 0.3, "HSE06": 0.28, "DD-PBE0": 0.29, "HISS": 0.36, "HSE06, relaxed": 0.26}, "barrier_eV": {"r²SCAN": 0.62, "HSE06": 0.55, "DD-PBE0": 0.55, "HISS": 0.59, "HSE06, relaxed": 0.55}, "barrier's_range_across_methods": {"eV": 0.07, "percent_of_their_mean": 12}, "zero-point_change_eV": -0.08, "other_saddles_that_slow_it": [{"over_r²SCAN's_highest_eV": {"r²SCAN": -0.06, "HSE06": -0.05, "DD-PBE0": -0.05, "HISS": -0.06}, "imaginary_wavenumber_cm⁻¹": 97, "zero-point_change_eV": 0.02, "prefactor_THz": {"100 °C": 0.67, "250 °C": 0.71, "400 °C": 0.73}}], "rates": {"100 °C": {"prefactor_THz": 11.0, "log10_of_the_rate_per_second": {"r²SCAN": 4.2, "HSE06": 4.9, "DD-PBE0": 4.9, "HISS": 4.5, "HSE06, relaxed": 5.0}, "range_in_decades": 0.8, "H's_rate_over_D's": 1.8}, "250 °C": {"prefactor_THz": 4.0, "log10_of_the_rate_per_second": {"r²SCAN": 6.3, "HSE06": 6.8, "DD-PBE0": 6.8, "HISS": 6.5, "HSE06, relaxed": 6.9}, "range_in_decades": 0.6, "H's_rate_over_D's": 1.7}, "400 °C": {"prefactor_THz": 2.3, "log10_of_the_rate_per_second": {"r²SCAN": 7.4, "HSE06": 7.9, "DD-PBE0": 7.9, "HISS": 7.6, "HSE06, relaxed": 7.9}, "range_in_decades": 0.5, "H's_rate_over_D's": 1.6}}, "notes": ["Its rates, and H's over D's (in r²SCAN), count the other saddle given too, while the barrier and the prefactor beside them are those of r²SCAN's highest alone. A height over it is from single points at both saddles, as the search left them, with spin tested only at a narrow gap. Relaxed HSE06 takes HSE06's."]}, {"hop": "the proton moves to another O", "saddles_on_the_way": 1, "H_moves_Å": [1.85], "film's_change": {"furthest_move": "Zn by 0.86 Å", "move_over_0.5_Å": "1 Zn and 1 Ga", "bonds_broken": "1 Ga–O and 1 Zn–O", "bonds_made": "1 Zn–O"}, "saddle": {"its_unstable_mode_moves_most": "H", "hydrogen": [{"nearest_O_Å": 1.202, "next_O_Å": 1.28, "between_those_O_Å": 2.48, "nearest_O's_metals": "Ga at 1.90 Å (4 O), Zn at 2.14 Å (4 O), In at 2.34 Å (6 O)", "Bader_charge_e": 0.61}], "atoms_within_3.5_Å_of_the_moving_H_xyz": "H 0.00 0.00 0.00; O -0.87 0.83 0.01; O 0.96 -0.83 -0.20; Ga 1.42 0.55 -1.52; Ga -1.42 0.43 1.79; O -0.02 -0.17 -2.54; Zn 0.03 -2.24 -1.22; O 1.87 1.76 -0.11; O -1.84 -1.71 -1.07; O 0.12 0.90 2.64; Ga 1.12 2.03 1.58; In -2.06 0.23 -1.92; O -1.91 -1.25 2.10; Ga 2.87 -1.42 -0.05; Zn -1.54 2.84 0.36", "imaginary_wavenumber_cm⁻¹": 1016}, "end": {"hydrogen_is": "a hydroxyl", "hydrogen": [{"nearest_O_Å": 0.991, "next_O_Å": 1.76, "between_those_O_Å": 2.74, "nearest_O's_metals": "Ga at 1.88 Å (4 O), In at 2.28 Å (6 O)", "Bader_charge_e": 0.6}]}, "end_over_the_start_eV": {"r²SCAN": 0.85, "HSE06": 0.82, "DD-PBE0": 0.82, "HISS": 0.83, "HSE06, relaxed": 0.83}, "barrier_eV": {"r²SCAN": 1.11, "HSE06": 1.14, "DD-PBE0": 1.16, "HISS": 1.25, "HSE06, relaxed": 1.16}, "barrier's_range_across_methods": {"eV": 0.14, "percent_of_their_mean": 12}, "zero-point_change_eV": -0.12, "rates": {"100 °C": {"prefactor_THz": 150.0, "log10_of_the_rate_per_second": {"r²SCAN": -0.8, "HSE06": -1.3, "DD-PBE0": -1.6, "HISS": -2.8, "HSE06, relaxed": -1.5}, "range_in_decades": 1.9, "H's_rate_over_D's": 5.0}, "250 °C": {"prefactor_THz": 37.0, "log10_of_the_rate_per_second": {"r²SCAN": 2.9, "HSE06": 2.6, "DD-PBE0": 2.4, "HISS": 1.5, "HSE06, relaxed": 2.4}, "range_in_decades": 1.4, "H's_rate_over_D's": 3.2}, "400 °C": {"prefactor_THz": 18.0, "log10_of_the_rate_per_second": {"r²SCAN": 4.9, "HSE06": 4.7, "DD-PBE0": 4.5, "HISS": 3.9, "HSE06, relaxed": 4.6}, "range_in_decades": 1.1, "H's_rate_over_D's": 2.5}}}]}, {"charge": "−1", "start": {"hydrogen_is": "H on metal", "hydrogen": [{"nearest_O_Å": 2.416, "its_metals": "Zn at 1.59 Å (3 O), Zn at 1.74 Å (4 O)", "Bader_charge_e": -0.44}]}, "search": "22 relaxations at neighbouring places, 14 NEBs and 17 saddles", "ionising": "It can give electrons to the conduction band, as it becomes a hydroxyl. In r²SCAN the lowest such way found has its top 1.32 eV over the start. That is only an upper bound, and has no rate, since the band lies well over its true edge at this k-point.", "hops": [{"hop": "H moves among the metals", "saddles_on_the_way": 1, "at_the_highest": "a rearrangement on the way", "H_moves_Å": [2.7], "film's_change": {"furthest_move": "O by 1.41 Å", "move_over_0.5_Å": "2 O", "bonds_broken": "1 In–O and 1 Zn–O", "bonds_made": "1 Zn–O"}, "saddle": {"its_unstable_mode_moves_most": "Zn", "hydrogen": [{"nearest_O_Å": 2.402, "its_metals": "Zn at 2.00 Å (3 O), In at 2.06 Å (5 O), In at 2.30 Å (5 O)", "Bader_charge_e": -0.48}], "atoms_within_3.5_Å_of_the_moving_H_xyz": "H 0.00 0.00 0.00; Zn 0.99 1.59 -0.71; In -2.04 -0.27 0.06; In 0.38 0.78 2.13; O -1.44 1.46 1.25; O -1.13 -1.34 -1.75; O 1.94 1.71 0.92; O 1.83 0.55 -2.12; O 1.75 -2.20 -0.73; Zn 0.05 -0.10 -2.94; O 1.95 -0.69 2.13; O -0.32 2.80 -1.34; Ga -1.68 2.69 -0.12; Ga 0.32 -2.60 -1.80; O -0.19 -2.81 1.50; Ga 2.79 -0.94 -1.58; O -2.85 1.48 -1.06", "imaginary_wavenumber_cm⁻¹": 116}, "end": {"hydrogen_is": "H on metal", "hydrogen": [{"nearest_O_Å": 2.465, "its_metals": "In at 1.90 Å (5 O), In at 2.08 Å (5 O)", "Bader_charge_e": -0.47}]}, "end_over_the_start_eV": {"r²SCAN": -0.13, "HSE06": -0.2, "DD-PBE0": -0.22, "HISS": -0.3, "HSE06, relaxed": -0.17}, "barrier_eV": {"r²SCAN": 0.26, "HSE06": 0.22, "DD-PBE0": 0.21, "HISS": 0.17, "HSE06, relaxed": 0.24}, "barrier's_range_across_methods": {"eV": 0.09, "percent_of_their_mean": 40}, "zero-point_change_eV": -0.04, "rates": {"100 °C": {"prefactor_THz": 13.0, "log10_of_the_rate_per_second": {"r²SCAN": 9.6, "HSE06": 10.2, "DD-PBE0": 10.3, "HISS": 10.8, "HSE06, relaxed": 9.9}, "range_in_decades": 1.2, "H's_rate_over_D's": 1.6}, "250 °C": {"prefactor_THz": 9.8, "log10_of_the_rate_per_second": {"r²SCAN": 10.5, "HSE06": 10.9, "DD-PBE0": 11.0, "HISS": 11.4, "HSE06, relaxed": 10.7}, "range_in_decades": 0.8, "H's_rate_over_D's": 1.4}, "400 °C": {"prefactor_THz": 8.4, "log10_of_the_rate_per_second": {"r²SCAN": 11.0, "HSE06": 11.3, "DD-PBE0": 11.4, "HISS": 11.7, "HSE06, relaxed": 11.1}, "range_in_decades": 0.7, "H's_rate_over_D's": 1.2}}}, {"hop": "H moves among the metals", "saddles_on_the_way": 1, "H_moves_Å": [2.77], "film's_change": {"furthest_move": "O by 1.54 Å", "move_over_0.5_Å": "6 O", "bonds_broken": "4 In–O and 3 Zn–O", "bonds_made": "1 In–O and 2 Zn–O"}, "saddle": {"its_unstable_mode_moves_most": "H", "hydrogen": [{"nearest_O_Å": 2.401, "its_metals": "Zn at 1.57 Å (3 O)", "Bader_charge_e": -0.4}], "atoms_within_3.5_Å_of_the_moving_H_xyz": "H 0.00 0.00 0.00; Zn 0.85 -0.72 -1.10; O 0.57 2.25 0.62; O -2.10 0.72 1.01; O -0.45 -2.39 0.56; O -0.24 0.28 -2.54; Zn 2.02 1.14 1.10; Ga -0.76 1.80 1.77; In -2.17 0.81 -1.34; In -1.44 -1.15 2.02; O -0.13 0.30 2.74; O 2.77 -0.14 -0.15; O 1.48 -2.57 -1.47; O -3.04 -1.24 -0.99", "imaginary_wavenumber_cm⁻¹": 139}, "end": {"hydrogen_is": "H on metal", "hydrogen": [{"nearest_O_Å": 2.434, "its_metals": "Zn at 1.76 Å (4 O), In at 1.82 Å (5 O)", "Bader_charge_e": -0.4}]}, "end_over_the_start_eV": {"r²SCAN": 0.41, "HSE06": 0.31, "DD-PBE0": 0.28, "HISS": 0.14, "HSE06, relaxed": 0.33}, "barrier_eV": {"r²SCAN": 0.72, "HSE06": 0.7, "DD-PBE0": 0.68, "HISS": 0.59, "HSE06, relaxed": 0.73}, "barrier's_range_across_methods": {"eV": 0.13, "percent_of_their_mean": 19}, "zero-point_change_eV": 0.0, "rates": {"100 °C": {"prefactor_THz": 27.0, "log10_of_the_rate_per_second": {"r²SCAN": 3.7, "HSE06": 4.0, "DD-PBE0": 4.2, "HISS": 5.4, "HSE06, relaxed": 3.6}, "range_in_decades": 1.8, "H's_rate_over_D's": 1.3}, "250 °C": {"prefactor_THz": 30.0, "log10_of_the_rate_per_second": {"r²SCAN": 6.5, "HSE06": 6.8, "DD-PBE0": 6.9, "HISS": 7.8, "HSE06, relaxed": 6.5}, "range_in_decades": 1.3, "H's_rate_over_D's": 1.2}, "400 °C": {"prefactor_THz": 31.0, "log10_of_the_rate_per_second": {"r²SCAN": 8.1, "HSE06": 8.3, "DD-PBE0": 8.4, "HISS": 9.0, "HSE06, relaxed": 8.1}, "range_in_decades": 1.0, "H's_rate_over_D's": 1.1}}}]}], "note_on_the_runs": "A run of rough relaxations has up to four, with the time of all and the steps of the longest.", "run_times": ["rough r²SCAN relaxations of a search, in our DFT code (169 atoms): 539 s on 4 vCPUs (AMD EPYC).", "rough r²SCAN relaxations of a search, in our DFT code, 9 runs (169 atoms): 106 to 381 s each on 8 vCPUs (AMD EPYC).", "rough r²SCAN bands, with their saddles and descents, in our DFT code, 42 runs (169 atoms): 108 to 1,579 s each on 8 vCPUs (AMD EPYC, Intel Xeon).", "r²SCAN saddle search and single point, in our DFT code, 6 runs (169 atoms): 267 to 1,066 s each on 8 vCPUs (AMD EPYC).", "single points in HSE06, DD-PBE0, HISS, with the search for lower states, in our DFT code, 10 runs (169 atoms): 41 to 55 s each on one H200.", "HSE06 saddle search and single point, in our DFT code, 5 runs (169 atoms): 27 to 32 s each on one H200.", "r²SCAN relaxation and single point, in our DFT code, 5 runs (169 atoms): 214 to 258 s each on 8 vCPUs (AMD EPYC).", "HSE06 relaxation and single point, in our DFT code, 5 runs (169 atoms): 21 to 28 s each on one H200.", "the whole cell's rough r²SCAN force constants, by finite differences, in our DFT code, 7 runs (169 atoms): 173 to 221 s each on one H200.", "the whole cell's rough r²SCAN force constants, by finite differences, in our DFT code (169 atoms): 230 s on one H100.", "single points in r²SCAN, HSE06, DD-PBE0, HISS, with the search for lower states, in our DFT code, 2 runs (169 atoms): 41 to 49 s each on one H100."]}